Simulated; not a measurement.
{"formula": "Rb3Hg2Cl7", "space_group": "I4/mmm", "property": "orbital make-up of the electronic states", "method": {"name": "r²SCAN+rVV10, with Löwdin's projections of the states", "program": "our DFT code", "known_error": "In our tests on 61 crystals, our DFT code and VASP agreed within 0.05 eV on a centre and 1 point on a share nine times in ten, but another choice of orbitals often changes a share by 10 to 60% of itself, and typically moves a centre by 0.1 eV, or by 0.3 for an early metal's d and 0.7 for a metal's p."}, "notes": ["Our DFT code projects the states on free atoms' orbitals, made orthogonal by Löwdin's method, and our own script averages over energy, so counts and shares are approximate.", "A shell's centre is the mean energy of the middle 80% of its filled states, over all its element's atoms, and its marks are the means around their 10% and 90% points. Its count includes its share of the bonds, so a formally empty shell has one too.", "Energies are from the valence-band top, and states are counted down to −17 eV. A shell may have gaps between its marks, so its centre is a mean and needn't be a level. Weight in a distant band can pull a mark far out, and the centre too.", "The shares of the highest filled and the lowest empty state are means over any states that are degenerate with them. Those within 0.3 eV can differ, since a flatter band nearby can outweigh that state.", "These states are calculated without spin–orbit coupling, which would split Hg 5d and Rb 4p."], "caution": "Some of these results are doubtful; see the notes after them.", "structure": {"cell": {"a": 5.272, "c": 26.189}, "sites": [["Rb", "2a", 0, 0, 0], ["Rb", "4e", 0, 0, 0.1774], ["Hg", "4e", 0, 0, 0.3984], ["Cl", "2b", 0, 0, 0.5], ["Cl", "4e", 0, 0, 0.3003], ["Cl", "8g", 0, 0.5, 0.0947]], "relaxed_in": "r²SCAN+rVV10", "starting_structure": "a calculated one from the Alexandria database"}, "values": {"filled_shells": {"Rb 4p": {"electrons_per_atom": 6.0, "centre_eV": -9.54, "lower_mark_eV": -9.6, "upper_mark_eV": -9.4}, "Hg 5d": {"electrons_per_atom": 10.0, "centre_eV": -5.73, "lower_mark_eV": -6.4, "upper_mark_eV": -3.8}, "Cl 3p": {"electrons_per_atom": 5.7, "centre_eV": -1.91, "lower_mark_eV": -4.3, "upper_mark_eV": -1.0}}, "shares_within_0.3_eV_of_the_valence_band_top_percent": {"Cl 3p": 80, "Hg 5d": 19, "the rest": 1}, "shares_within_0.3_eV_of_the_conduction_band_bottom_percent": {"Cl 3p": 24, "Hg 5d": 1, "the rest": 75}, "shares_of_the_highest_filled_state_percent": {"Cl 3p": 79, "Hg 5d": 21}, "shares_of_the_lowest_empty_state_percent": {"Cl 3p": 22, "Hg 5d": 1, "the rest": 77}}, "ground_state": {"method": "r²SCAN+rVV10", "program": "our DFT code", "energy_above_hull_meV_per_atom": 28, "magnetic_order": "none"}, "notes_on_the_results": {"notes": ["The highest energy at which Rb 4p holds most of the states is −9.41 eV, and the next band begins 2.75 eV above that.", "The rest of the states lies in shells that aren't named, such as most elements' outer s, or in no orbital, as between the atoms. At the conduction-band bottom it is so large that the named shells are a poor description. Most metals' empty p shells aren't projected on, so their neighbours' counts and shares take in part of that weight.", "The remaining notes are on the crystal's structure and ground state.", "At its size, the gap in r²SCAN+rVV10 is typically 20 to 40% too narrow, by our tests, and can be under half the real one."]}, "run_times": {"this_property": ["Our DFT code, r²SCAN+rVV10 single point with density of states (12 atoms, 6×6×6 k-mesh, 11×11×11 k-mesh for the density of states): 48 s on 16 vCPUs (Intel Xeon)."]}}